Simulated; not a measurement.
{"material": "PdCu₃ on H-terminated diamond(110)", "family": "contacts to diamond", "design": {"semiconductor": "diamond", "face": "(110)", "contact": "PdCu3", "termination": "H"}, "name": "PdCu₃ on H-terminated diamond(110)", "semiconductor": "diamond", "semiconductor_face": "(110)", "contact": "PdCu3", "contact_structure": "relaxed from COD 5910109", "contact_space_group": "Pm-3m", "spin": "none, so any magnetic order is left out", "terminating_element": "H", "segregated_element": null, "method": "Periodic cells of alternating semiconductor and contact, each with two interfaces and its own orientation of the contact, which takes the strain. The learned potential PET-MAD chose each cell's endings and arrangement. Our DFT code then relaxed all but the semiconductor's middle in r²SCAN (PAW, 480 eV). A barrier joins r²SCAN's Fermi level to the bulk's HSE06 band edges through the electrostatic potential in that middle, with spin–orbit coupling in the valence edge. It and the interface energy are means of the cell's two interfaces. The interface energy is against the bulk semiconductor and the strained contact, whose strain energy is the learned potential's, at the chemical potentials given, which are in the middle of any range that is left free, and against the pure element for any added atoms. That with no reservoir has each cell at the potentials that favour it least, of those that the two crystals allow. A relaxation has settled once its forces are under 0.12 eV/Å and the next step promises under 0.03 eV, or once they are under 0.35 eV/Å and two steps have gained under 0.03 eV.", "check_against_measurements": {"summary": "This method failed its comparison with measurements on such contacts. Against published hole barriers of 38 contacts on bare or terminated diamond, it was 0.62 eV off (root mean square), and 0.31 eV too high on average. The difference between two contacts or terminations was 0.66 eV off, which ties with the 0.67 eV of predicting none. Compounds and interface energies are unchecked. That comparison came before terminated faces were made to keep their order, and a rerun of most of those cases was no better. The calculated gap is 5.30 eV, against a measured 5.47 (as quoted by Baumann and Nemanich, Journal of Applied Physics 83, 2072, 1998). So these values are this method's, and aren't known to be a real contact's.", "properties": {}}, "notes": ["every interface is clean and at 0 K; the search lets the outer 3 to 4 Å of each crystal mix, which for a reactive metal can take up most or all of the contact, as that may be only 11 Å thick", "the search is short and can miss the lowest arrangement, and the barriers have no image lowering or band bending", "the k-mesh is shifted to leave out the zone's centre, so states at a band's very edge aren't sampled; a negative barrier means that the Fermi level lies in the band, and its size is rough", "VASP supplied the band edges' small steps from the k-mesh to the true extrema, and the spin–orbit shift", "each face has one terminating atom for each of its outer atoms, and the search favoured arrangements that keep that layer on it under the contact"], "caution": "Some of these results are doubtful; see the notes after them.", "electron_barrier_eV": 4.83, "hole_barrier_eV": 0.47, "hse06_band_gap_eV": 5.3, "interface_energy_J_per_m2": 0.61, "interface_energy_with_no_reservoir_J_per_m2": 0.68, "values_are": "means over the cells", "cells_without_a_result": 0, "barrier_standard_error_eV": 0.08, "barrier_standard_error_is": "from the 0.14 eV by which such a contact's cells usually scatter", "chemical_potentials_against_the_elements_eV": {"C": 0.0, "Pd": -0.2, "Cu": -0.07}, "cells": [{"contact_face": "(100)", "contact_strains_percent": [2.8, -3.1], "area_angstrom2": 53.8, "formula": "C192H24Cu40Pd16", "electron_barrier_eV": 4.82, "hole_barrier_eV": 0.48, "interface_energy_J_per_m2": 0.54, "k_mesh": [4, 4, 1], "largest_force_eV_per_angstrom": 0.166, "relaxation_settled": true, "thickest_mixed_layer_angstrom": 0.0, "contact_atoms": 56, "contact_atoms_over_3.6_angstrom_from_the_semiconductors": 48, "structure_from_the_learned_potential": {"lattice_angstrom": [[0.0, 7.121, 0.0], [-7.553, 0.0, 0.0], [3.207, -1.708, 36.897]], "species": ["Cu", "Cu", "Cu", "Cu", "Cu", "Cu", "Cu", "Cu", "Cu", "Cu", "Cu", "Cu", "Pd", "Pd", "Pd", "Pd", "H", "H", "H", "H", "H", "H", "H", "H", "H", "H", "H", "H", "C", "C", "C", "C", "C", "C", "C", "C", "C", "C", "C", "C", "C", "C", "C", "C", "C", "C", "C", "C", "C", "C", "C", "C", "C", "C", "C", "C", "C", "C", "C", "C", "C", "C", "C", "C", "C", "C", "C", "C", "C", "C", "C", "C", "C", "C", "C", "C", "C", "C", "C", "C", "C", "C", "C", "C", "C", "C", "C", "C", "C", "C", "C", "C", "C", "C", "C", "C", "C", "C", "C", "C", "C", "C", "C", "C", "C", "C", "C", "C", "C", "C", "C", "C", "C", "C", "C", "C", "C", "C", "C", "C", "C", "C", "C", "C", "C", "C", "C", "C", "C", "C", "C", "C", "C", "C", "C", "C", "C", "C", "C", "C", "C", "C", "C", "C", "C", "C", "C", "C", "C", "C", "C", "C", "C", "C", "C", "C", "C", "C", "C", "C", "C", "C", "C", "C", "C", "C", "C", "C", "C", "C", "C", "C", "C", "C", "C", "C", "C", "C", "C", "C", "C", "C", "C", "C", "C", "C", "C", "C", "C", "C", "C", "C", "C", "C", "C", "C", "C", "C", "C", "C", "C", "C", "C", "C", "C", "C", "C", "C", "C", "C", "C", "C", "C", "C", "C", "C", "C", "C", "C", "C", "H", "H", "H", "H", "H", "H", "H", "H", "H", "H", "H", "H", "Pd", "Pd", "Pd", "Pd", "Cu", "Cu", "Cu", "Cu", "Cu", "Cu", "Cu", "Cu", "Cu", "Cu", "Cu", "Cu", "Pd", "Cu", "Pd", "Cu", "Pd", "Cu", "Pd", "Cu", "Cu", "Cu", "Cu", "Cu", "Cu", "Cu", "Cu", "Cu", "Pd", "Cu", "Pd", "Cu", "Pd", "Cu", "Pd", "Cu"], "cartesian_positions_angstrom": [[-4.369, 1.254, -14.708], [-0.586, 4.814, -14.707], [-4.369, 4.814, -14.708], [-0.586, 1.254, -14.707], [-2.478, 3.033, -14.698], [-2.478, 6.593, -14.698], [-6.256, 6.594, -14.69], [-6.255, 3.034, -14.689], [-4.36, 6.594, -12.99], [-4.363, 3.033, -12.989], [-0.59, 6.594, -12.987], [-0.588, 3.034, -12.986], [-2.475, 1.252, -12.859], [-2.476, 4.811, -12.859], [-6.252, 1.251, -12.84], [-6.252, 4.815, -12.84], [-6.289, 1.203, -10.34], [-7.546, 6.816, -10.33], [-6.3, 4.763, -10.343], [-3.777, 1.209, -10.334], [-1.25, 1.209, -10.337], [-2.513, 6.796, -10.338], [-3.78, 4.768, -10.335], [-0.006, 3.252, -10.331], [-5.034, 6.806, -10.331], [-1.265, 4.764, -10.333], [-2.518, 3.241, -10.332], [-5.037, 3.249, -10.332], [-7.551, 6.218, -9.411], [-6.292, 1.8, -9.411], [-3.776, 1.8, -9.41], [-2.518, 6.213, -9.409], [0.002, 2.655, -9.412], [-1.256, 1.799, -9.411], [-6.295, 5.359, -9.415], [-5.035, 6.214, -9.409], [-3.777, 5.36, -9.412], [-5.035, 2.655, -9.412], [-1.257, 5.36, -9.411], [-2.516, 2.651, -9.408], [-2.517, 0.004, -8.18], [-7.553, 3.564, -8.183], [-6.292, 0.886, -8.184], [-1.258, 0.888, -8.18], [-3.775, 0.889, -8.181], [-3.774, 4.449, -8.183], [0.001, 7.126, -8.182], [-5.033, 3.564, -8.182], [-6.293, 4.446, -8.184], [-5.034, 0.004, -8.182], [-1.258, 4.45, -8.181], [-2.515, 3.564, -8.181], [-6.293, 1.778, -6.924], [0.003, 2.671, -6.923], [-1.257, 5.341, -6.922], [-1.256, 1.781, -6.921], [-5.036, 2.672, -6.92], [-3.776, 1.781, -6.921], [-6.293, 5.339, -6.922], [-2.517, 6.231, -6.92], [-2.515, 2.671, -6.92], [-5.035, 6.232, -6.925], [-3.777, 5.34, -6.92], [0.002, 6.232, -6.922], [-6.293, 4.449, -5.663], [-5.034, 3.562, -5.661], [-1.258, 4.451, -5.663], [-7.553, 3.561, -5.665], [-1.258, 0.891, -5.663], [-6.295, 0.889, -5.664], [-5.035, 0.0, -5.665], [-3.777, 4.449, -5.664], [-2.518, 3.563, -5.662], [-3.776, 0.89, -5.664], [-7.554, 0.001, -5.664], [-2.517, 0.002, -5.662], [-5.037, 2.672, -4.404], [-5.035, 6.232, -4.405], [-3.777, 1.78, -4.405], [-1.26, 1.78, -4.404], [-6.295, 5.34, -4.404], [-3.777, 5.338, -4.406], [0.001, 6.235, -4.406], [-0.001, 2.672, -4.406], [-6.295, 1.779, -4.404], [-1.257, 5.34, -4.403], [-2.518, 6.23, -4.405], [-2.518, 2.673, -4.404], [0.0, 0.0, -3.147], [-1.259, 4.451, -3.147], [0.0, 3.561, -3.147], [-1.259, 0.89, -3.147], [-5.036, 0.0, -3.147], [-6.294, 4.451, -3.147], [-5.036, 3.561, -3.147], [-6.294, 0.89, -3.147], [-2.518, 0.0, -3.147], [-3.777, 4.451, -3.147], [-2.518, 3.561, -3.147], [-3.777, 0.89, -3.147], [-6.294, 1.78, -1.888], [0.0, 6.231, -1.888], [-6.294, 5.341, -1.888], [0.0, 2.67, -1.888], [-3.777, 1.78, -1.888], [-5.036, 6.231, -1.888], [-3.777, 5.341, -1.888], [-5.036, 2.67, -1.888], [-1.259, 1.78, -1.888], [-2.518, 6.231, -1.888], [-1.259, 5.341, -1.888], [-2.518, 2.67, -1.888], [-5.036, 3.561, -0.629], [-6.294, 0.89, -0.629], [-5.036, 0.0, -0.629], [-6.294, 4.451, -0.629], [-2.518, 3.561, -0.629], [-3.777, 0.89, -0.629], [-2.518, 0.0, -0.629], [-3.777, 4.451, -0.629], [0.0, 3.561, -0.629], [-1.259, 0.89, -0.629], [0.0, 0.0, -0.629], [-1.259, 4.451, -0.629], [-3.777, 5.341, 0.629], [-5.036, 2.67, 0.629], [-3.777, 1.78, 0.629], [-5.036, 6.231, 0.629], [-1.259, 5.341, 0.629], [-2.518, 2.67, 0.629], [-1.259, 1.78, 0.629], [-2.518, 6.231, 0.629], [-6.294, 5.341, 0.629], [-7.553, 2.67, 0.629], [-6.294, 1.78, 0.629], [-7.553, 6.231, 0.629], [-2.518, 0.0, 1.888], [-3.777, 4.451, 1.888], [-2.518, 3.561, 1.888], [-3.777, 0.89, 1.888], [0.0, 0.0, 1.888], [-1.259, 4.451, 1.888], [0.0, 3.561, 1.888], [-1.259, 0.89, 1.888], [-5.036, 0.0, 1.888], [-6.294, 4.451, 1.888], [-5.036, 3.561, 1.888], [-6.294, 0.89, 1.888], [-1.259, 1.78, 3.147], [-2.518, 6.231, 3.147], [-1.259, 5.341, 3.147], [-2.518, 2.67, 3.147], [-6.294, 1.78, 3.147], [-7.553, 6.231, 3.147], [-6.294, 5.341, 3.147], [-7.553, 2.67, 3.147], [-3.777, 1.78, 3.147], [-5.036, 6.231, 3.147], [-3.777, 5.341, 3.147], [-5.036, 2.67, 3.147], [-5.036, -0.001, 4.401], [-3.775, 4.454, 4.403], [-2.517, -0.002, 4.404], [-0.003, -0.001, 4.405], [-3.776, 0.89, 4.405], [-6.296, 0.889, 4.403], [-2.518, 3.559, 4.405], [-6.296, 4.454, 4.404], [-1.26, 0.893, 4.405], [-5.037, 3.563, 4.404], [-1.258, 4.451, 4.406], [0.002, 3.558, 4.404], [-5.037, 6.231, 5.66], [-3.776, 5.346, 5.661], [-0.0, 6.231, 5.661], [-2.521, 2.671, 5.664], [-6.295, 1.78, 5.661], [-3.777, 1.78, 5.662], [-6.296, 5.345, 5.66], [-1.261, 1.783, 5.664], [-5.034, 2.67, 5.662], [-2.517, 6.232, 5.662], [-0.0, 2.67, 5.665], [-1.258, 5.344, 5.663], [-2.518, 3.561, 6.922], [-3.776, 4.456, 6.919], [-6.297, 4.454, 6.917], [-3.774, 0.891, 6.919], [-5.036, 3.564, 6.92], [-1.261, 4.454, 6.922], [-2.516, 7.118, 6.924], [-0.003, 7.122, 6.918], [-5.034, -0.0, 6.92], [-6.294, 0.889, 6.921], [-7.556, 3.561, 6.924], [-1.261, 0.894, 6.923], [-3.779, 5.346, 8.179], [-3.775, 1.786, 8.178], [-1.261, 5.344, 8.183], [-6.294, 5.345, 8.179], [-2.517, 2.669, 8.182], [-5.035, 2.669, 8.178], [0.0, 6.228, 8.182], [-5.037, 6.228, 8.177], [-2.519, 6.225, 8.182], [-1.261, 1.786, 8.181], [-0.0, 2.666, 8.182], [-6.294, 1.784, 8.178], [-3.776, 4.437, 9.408], [-5.036, 3.584, 9.405], [-3.776, 0.874, 9.405], [-2.518, 3.579, 9.412], [-5.036, 0.02, 9.405], [-1.26, 4.44, 9.415], [-0.003, 0.02, 9.411], [-1.262, 0.875, 9.41], [-6.299, 4.433, 9.406], [-2.518, 0.013, 9.414], [-6.296, 0.871, 9.403], [-0.004, 3.58, 9.41], [-3.781, 5.022, 10.333], [-3.776, 1.464, 10.327], [-7.55, 6.538, 10.328], [-5.037, 2.999, 10.331], [-1.255, 5.037, 10.333], [-1.259, 1.469, 10.331], [-2.519, 2.984, 10.336], [-6.303, 5.03, 10.324], [-5.033, 6.555, 10.33], [-6.294, 1.459, 10.327], [0.004, 2.984, 10.332], [-2.512, 6.539, 10.339], [-3.054, 3.104, 12.946], [-3.054, 6.665, 12.946], [-6.831, 6.665, 12.952], [-6.831, 3.104, 12.952], [-1.165, 4.887, 13.088], [-1.165, 1.327, 13.088], [-4.941, 1.324, 13.09], [-4.941, 4.885, 13.09], [-3.052, 4.886, 14.795], [-3.052, 1.326, 14.795], [-6.829, 1.326, 14.797], [-6.829, 4.886, 14.797], [-1.164, 6.667, 14.81], [-1.164, 3.106, 14.81], [-4.939, 3.106, 14.809], [-4.939, 6.666, 14.809], [-6.825, 6.666, 16.656], [-1.161, 1.325, 16.658], [-3.049, 6.666, 16.655], [-4.938, 1.325, 16.657], [-6.825, 3.105, 16.656], [-1.161, 4.886, 16.658], [-3.049, 3.106, 16.655], [-4.938, 4.886, 16.657], [-1.16, 6.666, 18.499], [-6.826, 1.325, 18.499], [-4.936, 6.666, 18.499], [-3.05, 1.325, 18.499], [-1.16, 3.106, 18.499], [-6.826, 4.886, 18.499], [-4.936, 3.106, 18.499], [-3.05, 4.886, 18.499], [-6.823, 6.666, 20.342], [-1.159, 1.325, 20.341], [-3.047, 6.667, 20.344], [-4.935, 1.325, 20.341], [-6.823, 3.106, 20.342], [-1.159, 4.886, 20.341], [-3.047, 3.105, 20.343], [-4.935, 4.886, 20.341]]}, "structure_relaxed_in_r2scan": {"lattice_angstrom": [[0.0, 7.121, 0.0], [-7.553, 0.0, 0.0], [3.205, -1.684, 36.81]], "species": ["Cu", "Cu", "Cu", "Cu", "Cu", "Cu", "Cu", "Cu", "Cu", "Cu", "Cu", "Cu", "Pd", "Pd", "Pd", "Pd", "H", "H", "H", "H", "H", "H", "H", "H", "H", "H", "H", "H", "C", "C", "C", "C", "C", "C", "C", "C", "C", "C", "C", "C", "C", "C", "C", "C", "C", "C", "C", "C", "C", "C", "C", "C", "C", "C", "C", "C", "C", "C", "C", "C", "C", "C", "C", "C", "C", "C", "C", "C", "C", "C", "C", "C", "C", "C", "C", "C", "C", "C", "C", "C", "C", "C", "C", "C", "C", "C", "C", "C", "C", "C", "C", "C", "C", "C", "C", "C", "C", "C", "C", "C", "C", "C", "C", "C", "C", "C", "C", "C", "C", "C", "C", "C", "C", "C", "C", "C", "C", "C", "C", "C", "C", "C", "C", "C", "C", "C", "C", "C", "C", "C", "C", "C", "C", "C", "C", "C", "C", "C", "C", "C", "C", "C", "C", "C", "C", "C", "C", "C", "C", "C", "C", "C", "C", "C", "C", "C", "C", "C", "C", "C", "C", "C", "C", "C", "C", "C", "C", "C", "C", "C", "C", "C", "C", "C", "C", "C", "C", "C", "C", "C", "C", "C", "C", "C", "C", "C", "C", "C", "C", "C", "C", "C", "C", "C", "C", "C", "C", "C", "C", "C", "C", "C", "C", "C", "C", "C", "C", "C", "C", "C", "C", "C", "C", "C", "C", "C", "C", "C", "C", "C", "H", "H", "H", "H", "H", "H", "H", "H", "H", "H", "H", "H", "Pd", "Pd", "Pd", "Pd", "Cu", "Cu", "Cu", "Cu", "Cu", "Cu", "Cu", "Cu", "Cu", "Cu", "Cu", "Cu", "Pd", "Cu", "Pd", "Cu", "Pd", "Cu", "Pd", "Cu", "Cu", "Cu", "Cu", "Cu", "Cu", "Cu", "Cu", "Cu", "Pd", "Cu", "Pd", "Cu", "Pd", "Cu", "Pd", "Cu"], "cartesian_positions_angstrom": [[-4.367, 1.215, -14.676], [-0.588, 4.776, -14.676], [-4.367, 4.776, -14.676], [-0.588, 1.215, -14.676], [-2.477, 2.994, -14.664], [-2.477, 6.555, -14.664], [-6.254, 6.555, -14.663], [-6.254, 2.995, -14.662], [-4.366, 6.556, -12.95], [-4.366, 2.995, -12.95], [-0.589, 6.556, -12.95], [-0.588, 2.995, -12.95], [-2.477, 1.212, -12.824], [-2.477, 4.772, -12.824], [-6.254, 1.211, -12.82], [-6.254, 4.772, -12.82], [-6.295, 1.219, -10.352], [-7.555, 6.801, -10.345], [-6.295, 4.778, -10.352], [-3.775, 1.221, -10.343], [-1.26, 1.22, -10.342], [-2.518, 6.8, -10.335], [-3.776, 4.781, -10.343], [0.004, 3.241, -10.344], [-5.038, 6.801, -10.341], [-1.256, 4.78, -10.346], [-2.518, 3.24, -10.337], [-5.036, 3.243, -10.342], [-7.554, 6.214, -9.419], [-6.294, 1.803, -9.42], [-3.777, 1.804, -9.415], [-2.517, 6.212, -9.412], [0.001, 2.654, -9.419], [-1.258, 1.805, -9.415], [-6.296, 5.363, -9.42], [-5.037, 6.214, -9.416], [-3.778, 5.365, -9.416], [-5.035, 2.655, -9.418], [-1.257, 5.363, -9.417], [-2.518, 2.655, -9.412], [-2.517, 0.004, -8.186], [-7.554, 3.567, -8.189], [-6.295, 0.889, -8.19], [-1.26, 0.89, -8.189], [-3.773, 0.891, -8.187], [-3.776, 4.452, -8.188], [-0.002, 7.127, -8.189], [-5.033, 3.568, -8.188], [-6.293, 4.449, -8.191], [-5.033, 0.008, -8.189], [-1.26, 4.45, -8.189], [-2.518, 3.566, -8.184], [-6.292, 1.781, -6.925], [0.003, 2.674, -6.926], [-1.258, 5.342, -6.925], [-1.256, 1.782, -6.926], [-5.035, 2.674, -6.926], [-3.777, 1.782, -6.924], [-6.294, 5.341, -6.926], [-2.518, 6.233, -6.924], [-2.516, 2.672, -6.924], [-5.037, 6.234, -6.927], [-3.778, 5.344, -6.925], [0.001, 6.233, -6.927], [-6.294, 4.452, -5.666], [-5.034, 3.562, -5.666], [-1.259, 4.454, -5.666], [-7.554, 3.562, -5.666], [-1.259, 0.893, -5.666], [-6.294, 0.891, -5.666], [-5.035, 0.001, -5.667], [-3.775, 4.455, -5.665], [-2.517, 3.561, -5.666], [-3.776, 0.893, -5.665], [-7.553, 0.0, -5.668], [-2.518, 0.001, -5.665], [-5.036, 2.671, -4.407], [-5.036, 6.232, -4.408], [-3.777, 1.781, -4.406], [-1.259, 1.781, -4.406], [-6.294, 5.342, -4.407], [-3.776, 5.343, -4.405], [0.0, 6.232, -4.408], [0.0, 2.671, -4.406], [-6.295, 1.781, -4.407], [-1.258, 5.342, -4.406], [-2.517, 6.232, -4.406], [-2.518, 2.671, -4.407], [0.0, 0.0, -3.147], [-1.259, 4.451, -3.147], [0.0, 3.561, -3.147], [-1.259, 0.89, -3.147], [-5.036, 0.0, -3.147], [-6.294, 4.451, -3.147], [-5.036, 3.561, -3.147], [-6.294, 0.89, -3.147], [-2.518, 0.0, -3.147], [-3.777, 4.451, -3.147], [-2.518, 3.561, -3.147], [-3.777, 0.89, -3.147], [-6.294, 1.78, -1.888], [0.0, 6.231, -1.888], [-6.294, 5.341, -1.888], [0.0, 2.67, -1.888], [-3.777, 1.78, -1.888], [-5.036, 6.231, -1.888], [-3.777, 5.341, -1.888], [-5.036, 2.67, -1.888], [-1.259, 1.78, -1.888], [-2.518, 6.231, -1.888], [-1.259, 5.341, -1.888], [-2.518, 2.67, -1.888], [-5.036, 3.561, -0.629], [-6.294, 0.89, -0.629], [-5.036, 0.0, -0.629], [-6.294, 4.451, -0.629], [-2.518, 3.561, -0.629], [-3.777, 0.89, -0.629], [-2.518, 0.0, -0.629], [-3.777, 4.451, -0.629], [0.0, 3.561, -0.629], [-1.259, 0.89, -0.629], [0.0, 0.0, -0.629], [-1.259, 4.451, -0.629], [-3.777, 5.341, 0.629], [-5.036, 2.67, 0.629], [-3.777, 1.78, 0.629], [-5.036, 6.231, 0.629], [-1.259, 5.341, 0.629], [-2.518, 2.67, 0.629], [-1.259, 1.78, 0.629], [-2.518, 6.231, 0.629], [-6.294, 5.341, 0.629], [-7.553, 2.67, 0.629], [-6.294, 1.78, 0.629], [-7.553, 6.231, 0.629], [-2.518, 0.0, 1.888], [-3.777, 4.451, 1.888], [-2.518, 3.561, 1.888], [-3.777, 0.89, 1.888], [0.0, 0.0, 1.888], [-1.259, 4.451, 1.888], [0.0, 3.561, 1.888], [-1.259, 0.89, 1.888], [-5.036, 0.0, 1.888], [-6.294, 4.451, 1.888], [-5.036, 3.561, 1.888], [-6.294, 0.89, 1.888], [-1.259, 1.78, 3.147], [-2.518, 6.231, 3.147], [-1.259, 5.341, 3.147], [-2.518, 2.67, 3.147], [-6.294, 1.78, 3.147], [-7.553, 6.231, 3.147], [-6.294, 5.341, 3.147], [-7.553, 2.67, 3.147], [-3.777, 1.78, 3.147], [-5.036, 6.231, 3.147], [-3.777, 5.341, 3.147], [-5.036, 2.67, 3.147], [-5.037, 0.002, 4.406], [-3.775, 4.451, 4.408], [-2.518, 0.002, 4.406], [-0.001, 0.001, 4.406], [-3.778, 0.891, 4.408], [-6.296, 0.892, 4.409], [-2.516, 3.561, 4.408], [-6.295, 4.451, 4.408], [-1.26, 0.892, 4.41], [-5.034, 3.561, 4.406], [-1.259, 4.453, 4.409], [-0.001, 3.561, 4.408], [-5.035, 6.236, 5.667], [-3.776, 5.343, 5.667], [0.001, 6.236, 5.669], [-2.519, 2.674, 5.67], [-6.295, 1.783, 5.668], [-3.778, 1.782, 5.668], [-6.293, 5.342, 5.668], [-1.259, 1.784, 5.669], [-5.037, 2.675, 5.668], [-2.518, 6.236, 5.669], [-0.0, 2.676, 5.67], [-1.259, 5.344, 5.668], [-2.518, 3.564, 6.93], [-3.778, 4.454, 6.926], [-6.297, 4.455, 6.928], [-3.774, 0.896, 6.929], [-5.037, 3.565, 6.926], [-1.26, 4.457, 6.929], [-2.517, 7.123, 6.931], [0.0, 7.125, 6.929], [-5.032, 0.004, 6.925], [-6.293, 0.893, 6.927], [-7.556, 3.564, 6.93], [-1.259, 0.894, 6.929], [-3.78, 5.346, 8.19], [-3.779, 1.789, 8.192], [-1.257, 5.349, 8.193], [-6.296, 5.349, 8.189], [-2.518, 2.672, 8.195], [-5.037, 2.673, 8.189], [0.0, 6.236, 8.194], [-5.037, 6.234, 8.189], [-2.52, 6.23, 8.195], [-1.259, 1.787, 8.194], [0.002, 2.67, 8.192], [-6.293, 1.784, 8.191], [-3.776, 4.435, 9.421], [-5.038, 3.589, 9.416], [-3.775, 0.874, 9.419], [-2.517, 3.586, 9.425], [-5.033, 0.023, 9.42], [-1.26, 4.438, 9.426], [-0.002, 0.024, 9.426], [-1.261, 0.875, 9.426], [-6.298, 4.437, 9.418], [-2.518, 0.022, 9.425], [-6.294, 0.871, 9.42], [-0.004, 3.585, 9.42], [-3.772, 5.023, 10.345], [-3.774, 1.461, 10.343], [-7.558, 6.564, 10.357], [-5.037, 3.004, 10.341], [-1.263, 5.026, 10.35], [-1.261, 1.463, 10.35], [-2.517, 3.001, 10.354], [-6.296, 5.022, 10.343], [-5.036, 6.559, 10.344], [-6.296, 1.457, 10.344], [-0.007, 3.001, 10.35], [-2.519, 6.557, 10.353], [-3.052, 3.086, 12.899], [-3.052, 6.647, 12.899], [-6.828, 6.647, 12.9], [-6.828, 3.086, 12.9], [-1.163, 4.869, 13.02], [-1.163, 1.308, 13.02], [-4.94, 1.309, 13.031], [-4.94, 4.869, 13.031], [-3.05, 4.869, 14.742], [-3.05, 1.309, 14.742], [-6.829, 1.309, 14.742], [-6.829, 4.869, 14.742], [-1.163, 6.65, 14.753], [-1.163, 3.089, 14.753], [-4.939, 3.09, 14.756], [-4.939, 6.65, 14.756], [-6.827, 6.651, 16.609], [-1.162, 1.31, 16.596], [-3.05, 6.651, 16.608], [-4.939, 1.31, 16.597], [-6.827, 3.09, 16.609], [-1.162, 4.871, 16.596], [-3.05, 3.09, 16.608], [-4.939, 4.871, 16.597], [-1.162, 6.651, 18.446], [-6.827, 1.31, 18.446], [-4.938, 6.652, 18.446], [-3.05, 1.31, 18.446], [-1.162, 3.091, 18.446], [-6.827, 4.871, 18.446], [-4.938, 3.091, 18.446], [-3.05, 4.871, 18.446], [-6.826, 6.652, 20.282], [-1.161, 1.311, 20.295], [-3.05, 6.652, 20.283], [-4.938, 1.311, 20.295], [-6.826, 3.091, 20.282], [-1.161, 4.872, 20.295], [-3.05, 3.091, 20.283], [-4.938, 4.872, 20.295]]}}, {"contact_face": "(100)", "contact_strains_percent": [2.8, -3.1], "area_angstrom2": 53.8, "formula": "C168H24Cu40Pd16", "electron_barrier_eV": 4.89, "hole_barrier_eV": 0.4, "interface_energy_J_per_m2": 0.57, "rough_electron_barriers_at_the_semiconductors_upper_and_lower_faces_from_the_field_in_its_middle_eV": [4.76, 5.03], "k_mesh": [6, 4, 1], "largest_force_eV_per_angstrom": 0.252, "relaxation_settled": true, "thickest_mixed_layer_angstrom": 0.0, "contact_atoms": 56, "contact_atoms_over_3.6_angstrom_from_the_semiconductors": 53, "structure_from_the_learned_potential": {"lattice_angstrom": [[5.035, 0.0, 0.0], [0.0, 10.682, 0.0], [-2.532, 0.0, 34.624]], "species": ["Cu", "Cu", "Cu", "Cu", "Cu", "Cu", "Cu", "Cu", "Cu", "Cu", "Cu", "Cu", "Pd", "Pd", "Pd", "Pd", "H", "H", "H", "H", "H", "H", "H", "H", "H", "H", "H", "H", "C", "C", "C", "C", "C", "C", "C", "C", "C", "C", "C", "C", "C", "C", "C", "C", "C", "C", "C", "C", "C", "C", "C", "C", "C", "C", "C", "C", "C", "C", "C", "C", "C", "C", "C", "C", "C", "C", "C", "C", "C", "C", "C", "C", "C", "C", "C", "C", "C", "C", "C", "C", "C", "C", "C", "C", "C", "C", "C", "C", "C", "C", "C", "C", "C", "C", "C", "C", "C", "C", "C", "C", "C", "C", "C", "C", "C", "C", "C", "C", "C", "C", "C", "C", "C", "C", "C", "C", "C", "C", "C", "C", "C", "C", "C", "C", "C", "C", "C", "C", "C", "C", "C", "C", "C", "C", "C", "C", "C", "C", "C", "C", "C", "C", "C", "C", "C", "C", "C", "C", "C", "C", "C", "C", "C", "C", "C", "C", "C", "C", "C", "C", "C", "C", "C", "C", "C", "C", "C", "C", "C", "C", "C", "C", "C", "C", "C", "C", "C", "C", "C", "C", "C", "C", "C", "C", "C", "C", "C", "C", "C", "C", "C", "C", "C", "C", "C", "C", "H", "H", "H", "H", "H", "H", "H", "H", "H", "H", "H", "H", "Pd", "Pd", "Pd", "Pd", "Cu", "Cu", "Cu", "Cu", "Cu", "Cu", "Cu", "Cu", "Cu", "Cu", "Cu", "Cu", "Cu", "Cu", "Cu", "Cu", "Pd", "Pd", "Pd", "Pd", "Cu", "Cu", "Cu", "Cu", "Cu", "Cu", "Cu", "Cu", "Cu", "Cu", "Cu", "Cu", "Pd", "Pd", "Pd", "Pd"], "cartesian_positions_angstrom": [[4.4, 7.12, -12.374], [1.884, 7.119, -12.374], [1.89, 1.78, -12.373], [4.408, 1.779, -12.372], [1.889, 4.446, -12.373], [4.406, 4.447, -12.373], [4.402, 9.786, -12.373], [1.883, 9.787, -12.372], [0.626, 5.782, -10.68], [0.629, 0.441, -10.671], [3.156, 3.119, -10.669], [3.136, 8.452, -10.67], [3.146, 0.446, -10.533], [3.143, 5.786, -10.528], [0.638, 3.111, -10.524], [0.618, 8.452, -10.524], [2.514, 6.8, -7.821], [1.255, 8.335, -7.818], [3.78, 4.776, -7.822], [3.776, 1.214, -7.819], [-0.005, 6.803, -7.818], [0.004, 3.242, -7.817], [3.778, 8.333, -7.813], [2.517, 3.244, -7.814], [2.524, 10.366, -7.816], [5.032, 10.358, -7.816], [1.263, 4.779, -7.818], [1.269, 1.216, -7.817], [2.516, 6.216, -6.894], [1.258, 8.923, -6.892], [3.777, 8.921, -6.89], [-0.001, 2.653, -6.891], [3.776, 5.362, -6.897], [5.035, 6.217, -6.894], [2.515, 2.656, -6.891], [2.519, 9.775, -6.893], [3.774, 1.8, -6.893], [5.034, 9.776, -6.889], [1.258, 5.362, -6.892], [1.258, 1.8, -6.892], [2.521, 7.126, -5.664], [2.522, 3.564, -5.661], [3.779, 4.451, -5.666], [5.038, 0.005, -5.661], [5.038, 7.124, -5.662], [1.263, 4.449, -5.664], [0.003, 3.568, -5.664], [3.778, 0.888, -5.663], [2.518, 10.686, -5.663], [1.261, 8.008, -5.664], [3.78, 8.009, -5.662], [1.26, 0.888, -5.664], [3.781, 5.34, -4.406], [5.039, 6.23, -4.405], [1.262, 8.9, -4.405], [1.262, 5.34, -4.405], [2.522, 2.67, -4.403], [1.262, 1.781, -4.406], [2.522, 6.231, -4.407], [2.521, 9.79, -4.405], [3.781, 1.78, -4.404], [3.779, 8.9, -4.404], [5.039, 2.672, -4.407], [5.038, 9.79, -4.405], [0.0, 7.121, -3.147], [3.777, 4.451, -3.147], [0.0, 0.0, -3.147], [3.777, 8.011, -3.147], [0.0, 3.561, -3.147], [3.777, 0.89, -3.147], [2.518, 7.121, -3.147], [1.259, 4.451, -3.147], [2.518, 0.0, -3.147], [1.259, 8.011, -3.147], [2.518, 3.561, -3.147], [1.259, 0.89, -3.147], [1.259, 8.902, -1.888], [0.0, 6.231, -1.888], [1.259, 1.78, -1.888], [0.0, 9.792, -1.888], [1.259, 5.341, -1.888], [0.0, 2.67, -1.888], [3.777, 8.902, -1.888], [2.518, 6.231, -1.888], [3.777, 1.78, -1.888], [2.518, 9.792, -1.888], [3.777, 5.341, -1.888], [2.518, 2.67, -1.888], [2.518, 0.0, -0.629], [1.259, 8.011, -0.629], [2.518, 3.561, -0.629], [1.259, 0.89, -0.629], [2.518, 7.121, -0.629], [1.259, 4.451, -0.629], [0.0, 0.0, -0.629], [3.777, 8.011, -0.629], [0.0, 3.561, -0.629], [3.777, 0.89, -0.629], [0.0, 7.121, -0.629], [3.777, 4.451, -0.629], [3.777, 1.78, 0.629], [2.518, 9.792, 0.629], [3.777, 5.341, 0.629], [2.518, 2.67, 0.629], [3.777, 8.902, 0.629], [2.518, 6.231, 0.629], [1.259, 1.78, 0.629], [0.0, 9.792, 0.629], [1.259, 5.341, 0.629], [0.0, 2.67, 0.629], [1.259, 8.902, 0.629], [0.0, 6.231, 0.629], [0.0, 3.561, 1.888], [3.777, 0.89, 1.888], [0.0, 7.121, 1.888], [3.777, 4.451, 1.888], [0.0, 0.0, 1.888], [3.777, 8.011, 1.888], [2.518, 3.561, 1.888], [1.259, 0.89, 1.888], [2.518, 7.121, 1.888], [1.259, 4.451, 1.888], [2.518, 0.0, 1.888], [1.259, 8.011, 1.888], [1.259, 5.341, 3.147], [0.0, 2.67, 3.147], [1.259, 8.902, 3.147], [0.0, 6.231, 3.147], [1.259, 1.78, 3.147], [0.0, 9.792, 3.147], [3.777, 5.341, 3.147], [2.518, 2.67, 3.147], [3.777, 8.902, 3.147], [2.518, 6.231, 3.147], [3.777, 1.78, 3.147], [2.518, 9.792, 3.147], [1.261, 0.888, 4.401], [1.259, 8.01, 4.403], [3.778, 0.892, 4.405], [2.518, 7.12, 4.406], [5.036, 0.001, 4.404], [0.001, 7.121, 4.403], [3.779, 4.45, 4.406], [5.037, 3.559, 4.406], [3.778, 8.01, 4.406], [2.517, 3.562, 4.407], [2.521, 0.0, 4.405], [1.258, 4.452, 4.403], [-0.003, 6.232, 5.661], [2.515, 2.669, 5.663], [0.001, 9.794, 5.662], [0.002, 2.672, 5.666], [3.777, 1.78, 5.665], [1.259, 8.899, 5.662], [1.258, 1.774, 5.661], [2.519, 6.235, 5.667], [3.779, 8.901, 5.663], [2.52, 9.791, 5.661], [1.259, 5.342, 5.662], [3.775, 5.339, 5.664], [-0.002, 3.559, 6.926], [2.512, 3.557, 6.923], [0.003, 7.119, 6.921], [2.517, 10.679, 6.92], [1.256, 4.455, 6.922], [0.001, 10.679, 6.923], [3.777, 0.89, 6.922], [1.259, 8.015, 6.924], [1.258, 0.893, 6.924], [2.517, 7.123, 6.924], [3.772, 4.45, 6.921], [3.778, 8.012, 6.92], [-0.002, 2.668, 8.185], [2.52, 2.665, 8.184], [1.261, 5.346, 8.184], [3.778, 1.782, 8.181], [2.517, 9.788, 8.181], [1.258, 1.787, 8.183], [-0.0, 6.226, 8.18], [1.256, 8.908, 8.182], [3.776, 5.344, 8.18], [-0.0, 9.792, 8.185], [2.519, 6.23, 8.182], [3.777, 8.906, 8.181], [0.003, 3.58, 9.41], [1.264, 0.871, 9.41], [2.524, 3.578, 9.412], [1.264, 4.43, 9.411], [3.78, 4.435, 9.41], [0.0, 7.14, 9.407], [3.779, 0.877, 9.413], [2.524, 0.018, 9.409], [1.258, 7.994, 9.408], [2.517, 7.14, 9.412], [0.002, 0.023, 9.415], [3.777, 7.993, 9.41], [5.04, 2.986, 10.329], [2.527, 2.986, 10.335], [2.515, 10.106, 10.328], [-0.003, 6.546, 10.328], [1.269, 5.023, 10.332], [3.792, 5.028, 10.33], [3.78, 1.469, 10.334], [1.261, 8.589, 10.326], [1.259, 1.463, 10.331], [2.509, 6.554, 10.336], [-0.003, 10.111, 10.336], [3.768, 8.587, 10.332], [3.126, 8.449, 13.046], [3.142, 3.105, 13.044], [0.616, 0.449, 13.048], [0.615, 5.788, 13.052], [0.608, 8.46, 13.19], [0.625, 3.112, 13.19], [3.133, 5.776, 13.192], [3.134, 0.436, 13.2], [1.877, 4.445, 14.894], [1.871, 9.786, 14.896], [4.39, 9.787, 14.896], [4.394, 4.443, 14.895], [4.389, 7.119, 14.895], [1.872, 7.119, 14.896], [1.876, 1.777, 14.897], [4.394, 1.778, 14.897], [0.614, 8.452, 16.741], [3.133, 5.782, 16.739], [0.617, 3.111, 16.741], [3.133, 0.441, 16.74], [3.132, 8.453, 16.741], [0.616, 5.781, 16.738], [3.135, 3.111, 16.742], [0.616, 0.44, 16.741], [4.39, 7.115, 18.572], [1.873, 4.447, 18.572], [4.391, 1.775, 18.573], [1.872, 9.788, 18.573], [4.389, 9.789, 18.574], [1.871, 7.117, 18.573], [4.391, 4.449, 18.573], [1.873, 1.776, 18.574], [0.612, 8.453, 20.406], [3.132, 5.782, 20.407], [0.616, 3.112, 20.406], [3.132, 0.442, 20.408], [3.131, 8.452, 20.405], [0.615, 5.782, 20.407], [3.134, 3.112, 20.405], [0.615, 0.441, 20.409]]}, "structure_relaxed_in_r2scan": {"lattice_angstrom": [[5.035, 0.0, 0.0], [0.0, 10.682, 0.0], [-2.528, -0.009, 34.44]], "species": ["Cu", "Cu", "Cu", "Cu", "Cu", "Cu", "Cu", "Cu", "Cu", "Cu", "Cu", "Cu", "Pd", "Pd", "Pd", "Pd", "H", "H", "H", "H", "H", "H", "H", "H", "H", "H", "H", "H", "C", "C", "C", "C", "C", "C", "C", "C", "C", "C", "C", "C", "C", "C", "C", "C", "C", "C", "C", "C", "C", "C", "C", "C", "C", "C", "C", "C", "C", "C", "C", "C", "C", "C", "C", "C", "C", "C", "C", "C", "C", "C", "C", "C", "C", "C", "C", "C", "C", "C", "C", "C", "C", "C", "C", "C", "C", "C", "C", "C", "C", "C", "C", "C", "C", "C", "C", "C", "C", "C", "C", "C", "C", "C", "C", "C", "C", "C", "C", "C", "C", "C", "C", "C", "C", "C", "C", "C", "C", "C", "C", "C", "C", "C", "C", "C", "C", "C", "C", "C", "C", "C", "C", "C", "C", "C", "C", "C", "C", "C", "C", "C", "C", "C", "C", "C", "C", "C", "C", "C", "C", "C", "C", "C", "C", "C", "C", "C", "C", "C", "C", "C", "C", "C", "C", "C", "C", "C", "C", "C", "C", "C", "C", "C", "C", "C", "C", "C", "C", "C", "C", "C", "C", "C", "C", "C", "C", "C", "C", "C", "C", "C", "C", "C", "C", "C", "C", "C", "H", "H", "H", "H", "H", "H", "H", "H", "H", "H", "H", "H", "Pd", "Pd", "Pd", "Pd", "Cu", "Cu", "Cu", "Cu", "Cu", "Cu", "Cu", "Cu", "Cu", "Cu", "Cu", "Cu", "Cu", "Cu", "Cu", "Cu", "Pd", "Pd", "Pd", "Pd", "Cu", "Cu", "Cu", "Cu", "Cu", "Cu", "Cu", "Cu", "Cu", "Cu", "Cu", "Cu", "Pd", "Pd", "Pd", "Pd"], "cartesian_positions_angstrom": [[4.405, 7.124, -12.253], [1.888, 7.124, -12.253], [1.884, 1.779, -12.247], [4.4, 1.779, -12.247], [1.883, 4.45, -12.253], [4.4, 4.45, -12.253], [4.405, 9.794, -12.247], [1.888, 9.794, -12.247], [0.626, 5.786, -10.56], [0.626, 0.446, -10.551], [3.138, 3.117, -10.553], [3.15, 8.458, -10.554], [3.144, 0.446, -10.38], [3.144, 5.787, -10.399], [0.62, 3.121, -10.391], [0.632, 8.452, -10.392], [2.515, 6.802, -7.82], [1.25, 8.342, -7.834], [3.782, 4.775, -7.823], [3.777, 1.221, -7.83], [-0.005, 6.801, -7.818], [0.008, 3.233, -7.832], [3.779, 8.334, -7.826], [2.515, 3.242, -7.824], [2.525, 10.354, -7.829], [5.036, 10.363, -7.819], [1.266, 4.774, -7.82], [1.264, 1.213, -7.819], [2.517, 6.213, -6.896], [1.256, 8.922, -6.901], [3.779, 8.92, -6.9], [-0.0, 2.653, -6.899], [3.777, 5.361, -6.897], [5.035, 6.212, -6.894], [2.514, 2.654, -6.9], [2.519, 9.772, -6.9], [3.775, 1.802, -6.899], [5.035, 9.774, -6.896], [1.259, 5.36, -6.895], [1.257, 1.802, -6.896], [2.518, 7.124, -5.667], [2.516, 3.568, -5.669], [3.775, 4.449, -5.669], [5.035, 0.005, -5.666], [5.034, 7.125, -5.666], [1.259, 4.449, -5.666], [-0.0, 3.568, -5.669], [3.776, 0.888, -5.67], [2.518, 10.686, -5.669], [1.258, 8.005, -5.672], [3.776, 8.007, -5.67], [1.26, 0.888, -5.669], [3.774, 5.339, -4.406], [5.032, 6.233, -4.406], [1.257, 8.902, -4.41], [1.256, 5.341, -4.406], [2.515, 2.672, -4.408], [1.257, 1.781, -4.406], [2.516, 6.233, -4.406], [2.519, 9.792, -4.408], [3.773, 1.781, -4.408], [3.777, 8.901, -4.408], [5.033, 2.671, -4.408], [5.034, 9.793, -4.406], [0.0, 7.121, -3.147], [3.777, 4.451, -3.147], [0.0, 0.0, -3.147], [3.777, 8.011, -3.147], [0.0, 3.561, -3.147], [3.777, 0.89, -3.147], [2.518, 7.121, -3.147], [1.259, 4.451, -3.147], [2.518, 0.0, -3.147], [1.259, 8.011, -3.147], [2.518, 3.561, -3.147], [1.259, 0.89, -3.147], [1.259, 8.902, -1.888], [0.0, 6.231, -1.888], [1.259, 1.78, -1.888], [0.0, 9.792, -1.888], [1.259, 5.341, -1.888], [0.0, 2.67, -1.888], [3.777, 8.902, -1.888], [2.518, 6.231, -1.888], [3.777, 1.78, -1.888], [2.518, 9.792, -1.888], [3.777, 5.341, -1.888], [2.518, 2.67, -1.888], [2.518, 0.0, -0.629], [1.259, 8.011, -0.629], [2.518, 3.561, -0.629], [1.259, 0.89, -0.629], [2.518, 7.121, -0.629], [1.259, 4.451, -0.629], [0.0, 0.0, -0.629], [3.777, 8.011, -0.629], [0.0, 3.561, -0.629], [3.777, 0.89, -0.629], [0.0, 7.121, -0.629], [3.777, 4.451, -0.629], [3.777, 1.78, 0.629], [2.518, 9.792, 0.629], [3.777, 5.341, 0.629], [2.518, 2.67, 0.629], [3.777, 8.902, 0.629], [2.518, 6.231, 0.629], [1.259, 1.78, 0.629], [0.0, 9.792, 0.629], [1.259, 5.341, 0.629], [0.0, 2.67, 0.629], [1.259, 8.902, 0.629], [0.0, 6.231, 0.629], [0.0, 3.561, 1.888], [3.777, 0.89, 1.888], [0.0, 7.121, 1.888], [3.777, 4.451, 1.888], [0.0, 0.0, 1.888], [3.777, 8.011, 1.888], [2.518, 3.561, 1.888], [1.259, 0.89, 1.888], [2.518, 7.121, 1.888], [1.259, 4.451, 1.888], [2.518, 0.0, 1.888], [1.259, 8.011, 1.888], [1.259, 5.341, 3.147], [0.0, 2.67, 3.147], [1.259, 8.902, 3.147], [0.0, 6.231, 3.147], [1.259, 1.78, 3.147], [0.0, 9.792, 3.147], [3.777, 5.341, 3.147], [2.518, 2.67, 3.147], [3.777, 8.902, 3.147], [2.518, 6.231, 3.147], [3.777, 1.78, 3.147], [2.518, 9.792, 3.147], [1.26, 0.89, 4.405], [1.258, 8.011, 4.407], [3.778, 0.888, 4.407], [2.517, 7.118, 4.41], [5.038, -0.001, 4.407], [0.0, 7.117, 4.41], [3.78, 4.45, 4.407], [5.039, 3.56, 4.407], [3.777, 8.008, 4.405], [2.522, 3.559, 4.406], [2.518, -0.0, 4.407], [1.263, 4.448, 4.404], [0.002, 6.226, 5.667], [2.523, 2.668, 5.664], [0.004, 9.79, 5.664], [-0.0, 2.667, 5.664], [3.779, 1.778, 5.664], [1.263, 8.901, 5.667], [1.262, 1.782, 5.662], [2.519, 6.224, 5.665], [3.78, 8.9, 5.665], [2.522, 9.792, 5.667], [1.26, 5.336, 5.663], [3.779, 5.339, 5.665], [0.005, 3.555, 6.923], [2.522, 3.56, 6.922], [0.004, 7.119, 6.92], [2.517, 10.684, 6.924], [1.261, 4.448, 6.921], [0.004, 10.681, 6.922], [3.779, 0.891, 6.922], [1.263, 8.008, 6.923], [1.26, 0.896, 6.921], [2.518, 7.116, 6.918], [3.783, 4.446, 6.918], [3.778, 8.003, 6.919], [0.001, 2.664, 8.186], [2.522, 2.666, 8.183], [1.261, 5.342, 8.182], [3.779, 1.781, 8.186], [2.521, 9.786, 8.183], [1.262, 1.786, 8.183], [0.003, 6.226, 8.181], [1.263, 8.903, 8.182], [3.782, 5.34, 8.179], [0.002, 9.783, 8.182], [2.521, 6.222, 8.178], [3.778, 8.9, 8.18], [-0.0, 3.576, 9.416], [1.262, 0.87, 9.41], [2.52, 3.577, 9.416], [1.26, 4.429, 9.411], [3.778, 4.433, 9.412], [0.003, 7.137, 9.412], [3.779, 0.871, 9.415], [2.522, 0.016, 9.413], [1.267, 7.984, 9.409], [2.523, 7.128, 9.412], [0.002, 0.016, 9.41], [3.777, 7.988, 9.412], [5.032, 2.988, 10.339], [2.52, 2.991, 10.344], [2.519, 10.107, 10.334], [0.006, 6.55, 10.338], [1.259, 5.015, 10.338], [3.778, 5.024, 10.333], [3.778, 1.463, 10.335], [1.265, 8.57, 10.334], [1.263, 1.458, 10.335], [2.521, 6.538, 10.333], [-0.003, 10.109, 10.333], [3.773, 8.576, 10.339], [3.14, 8.454, 12.956], [3.127, 3.102, 12.955], [0.616, 0.438, 12.961], [0.616, 5.779, 12.945], [0.622, 8.449, 13.116], [0.61, 3.108, 13.115], [3.134, 5.778, 13.112], [3.134, 0.437, 13.119], [1.872, 4.444, 14.812], [1.877, 9.783, 14.818], [4.395, 9.783, 14.818], [4.391, 4.444, 14.812], [4.395, 7.112, 14.813], [1.877, 7.112, 14.813], [1.872, 1.774, 14.817], [4.39, 1.774, 14.817], [0.617, 8.448, 16.664], [3.134, 5.778, 16.663], [0.614, 3.109, 16.664], [3.134, 0.437, 16.664], [3.135, 8.447, 16.671], [0.616, 5.778, 16.671], [3.132, 3.109, 16.671], [0.616, 0.437, 16.672], [4.393, 7.114, 18.506], [1.874, 4.443, 18.506], [4.392, 1.772, 18.505], [1.876, 9.784, 18.505], [4.393, 9.784, 18.505], [1.876, 7.113, 18.506], [4.392, 4.443, 18.506], [1.874, 1.773, 18.505], [0.617, 8.45, 20.346], [3.134, 5.778, 20.345], [0.614, 3.106, 20.346], [3.134, 0.437, 20.347], [3.135, 8.451, 20.337], [0.616, 5.778, 20.336], [3.132, 3.106, 20.338], [0.616, 0.437, 20.338]]}}, {"contact_face": "(110)", "contact_strains_percent": [-3.1, -3.1], "area_angstrom2": 35.9, "formula": "C128H16Cu32Pd12", "electron_barrier_eV": 4.78, "hole_barrier_eV": 0.51, "interface_energy_J_per_m2": 0.72, "k_mesh": [6, 6, 1], "largest_force_eV_per_angstrom": 0.146, "relaxation_settled": true, "thickest_mixed_layer_angstrom": 0.0, "contact_atoms": 44, "contact_atoms_over_3.6_angstrom_from_the_semiconductors": 36, "structure_from_the_learned_potential": {"lattice_angstrom": [[5.035, 3.561, 0.0], [-5.035, 3.561, 0.0], [1.211, 1.772, 38.737]], "species": ["Pd", "Pd", "Cu", "Cu", "Cu", "Cu", "Cu", "Cu", "Cu", "Cu", "Pd", "Pd", "H", "H", "H", "H", "H", "H", "H", "H", "C", "C", "C", "C", "C", "C", "C", "C", "C", "C", "C", "C", "C", "C", "C", "C", "C", "C", "C", "C", "C", "C", "C", "C", "C", "C", "C", "C", "C", "C", "C", "C", "C", "C", "C", "C", "C", "C", "C", "C", "C", "C", "C", "C", "C", "C", "C", "C", "C", "C", "C", "C", "C", "C", "C", "C", "C", "C", "C", "C", "C", "C", "C", "C", "C", "C", "C", "C", "C", "C", "C", "C", "C", "C", "C", "C", "C", "C", "C", "C", "C", "C", "C", "C", "C", "C", "C", "C", "C", "C", "C", "C", "C", "C", "C", "C", "C", "C", "C", "C", "C", "C", "C", "C", "C", "C", "C", "C", "C", "C", "C", "C", "C", "C", "C", "C", "C", "C", "C", "C", "C", "C", "C", "C", "C", "C", "C", "C", "H", "H", "H", "H", "H", "H", "H", "H", "Pd", "Pd", "Cu", "Cu", "Cu", "Cu", "Cu", "Cu", "Cu", "Cu", "Pd", "Pd", "Cu", "Cu", "Cu", "Cu", "Cu", "Cu", "Pd", "Pd", "Cu", "Cu", "Cu", "Cu", "Cu", "Cu", "Pd", "Pd", "Cu", "Cu", "Cu", "Cu"], "cartesian_positions_angstrom": [[-1.256, 4.76, -15.384], [-1.256, 1.199, -15.384], [1.26, 4.76, -15.352], [1.26, 1.199, -15.352], [0.004, 2.98, -14.014], [-2.525, 2.979, -14.014], [2.51, 2.979, -14.014], [0.004, 6.54, -14.014], [-1.262, 4.764, -12.805], [-1.262, 1.204, -12.805], [1.256, 1.195, -12.694], [1.256, 4.756, -12.694], [1.258, 1.21, -10.345], [1.265, 4.768, -10.341], [-1.258, 4.772, -10.333], [0.005, 6.802, -10.329], [-1.26, 1.207, -10.331], [-0.004, 3.237, -10.329], [2.518, 3.24, -10.334], [-2.511, 3.243, -10.333], [-1.256, 5.362, -9.405], [0.004, 6.212, -9.406], [2.518, 2.651, -9.411], [-1.259, 1.8, -9.405], [-2.514, 2.655, -9.409], [1.259, 1.8, -9.407], [-0.002, 2.649, -9.405], [1.264, 5.362, -9.406], [-2.515, 3.566, -8.179], [3.776, 4.447, -8.179], [-3.775, 4.446, -8.181], [0.0, 7.127, -8.18], [-1.255, 4.447, -8.181], [2.52, 3.562, -8.182], [1.261, 4.446, -8.18], [0.002, 3.562, -8.178], [-1.259, 1.782, -6.919], [1.259, 5.343, -6.92], [1.261, 1.78, -6.921], [-1.256, 5.339, -6.92], [-2.518, 2.671, -6.923], [0.0, 6.232, -6.922], [2.52, 2.668, -6.922], [0.002, 2.668, -6.92], [-3.776, 4.448, -5.663], [1.261, 4.449, -5.662], [3.777, 4.448, -5.661], [-1.26, 4.446, -5.662], [2.519, 3.559, -5.66], [0.002, 3.561, -5.662], [-5.035, 3.56, -5.662], [-2.519, 3.559, -5.662], [1.259, 1.779, -4.404], [-1.257, 1.78, -4.404], [1.26, 5.341, -4.404], [-1.258, 5.338, -4.404], [0.001, 2.671, -4.403], [-0.001, 6.23, -4.403], [2.519, 2.668, -4.402], [-2.516, 2.669, -4.403], [-2.518, 3.561, -3.147], [1.259, 4.451, -3.147], [0.0, 0.0, -3.147], [-1.259, 4.451, -3.147], [0.0, 3.561, -3.147], [-1.259, 0.89, -3.147], [2.518, 3.561, -3.147], [1.259, 0.89, -3.147], [-1.259, 5.341, -1.888], [-2.518, 2.67, -1.888], [1.259, 1.78, -1.888], [0.0, 6.231, -1.888], [1.259, 5.341, -1.888], [0.0, 2.67, -1.888], [-1.259, 1.78, -1.888], [2.518, 2.67, -1.888], [0.0, 0.0, -0.629], [-1.259, 4.451, -0.629], [2.518, 3.561, -0.629], [1.259, 0.89, -0.629], [-2.518, 3.561, -0.629], [1.259, 4.451, -0.629], [0.0, 3.561, -0.629], [-1.259, 0.89, -0.629], [1.259, 1.78, 0.629], [0.0, 6.231, 0.629], [-1.259, 1.78, 0.629], [2.518, 2.67, 0.629], [-1.259, 5.341, 0.629], [-2.518, 2.67, 0.629], [1.259, 5.341, 0.629], [0.0, 2.67, 0.629], [2.518, 3.561, 1.888], [1.259, 0.89, 1.888], [0.0, 3.561, 1.888], [-1.259, 0.89, 1.888], [0.0, 0.0, 1.888], [-1.259, 4.451, 1.888], [-2.518, 3.561, 1.888], [1.259, 4.451, 1.888], [-1.259, 1.78, 3.147], [2.518, 2.67, 3.147], [1.259, 5.341, 3.147], [0.0, 2.67, 3.147], [1.259, 1.78, 3.147], [0.0, 6.231, 3.147], [-1.259, 5.341, 3.147], [-2.518, 2.67, 3.147], [-2.519, 3.562, 4.404], [2.517, 3.561, 4.403], [-0.002, 0.0, 4.404], [-0.001, 3.562, 4.404], [-1.26, 4.452, 4.405], [1.258, 4.452, 4.404], [-3.779, 4.452, 4.405], [3.776, 4.452, 4.404], [1.259, 1.783, 5.664], [0.002, 6.232, 5.664], [-2.516, 2.672, 5.664], [1.261, 5.344, 5.664], [-1.257, 5.344, 5.663], [2.519, 2.671, 5.663], [-1.259, 1.782, 5.664], [-0.001, 2.672, 5.664], [1.257, 0.892, 6.924], [5.035, 3.562, 6.925], [2.519, 3.563, 6.922], [-2.519, 3.563, 6.924], [-1.257, 4.451, 6.921], [-1.259, 0.892, 6.924], [0.003, 3.564, 6.922], [1.261, 4.453, 6.924], [-1.259, 5.344, 8.18], [1.259, 1.786, 8.182], [2.518, 2.667, 8.178], [-0.0, 6.227, 8.184], [-0.001, 2.667, 8.18], [-1.259, 1.784, 8.182], [1.258, 5.346, 8.183], [-2.518, 2.667, 8.181], [2.52, 3.579, 9.404], [0.0, 0.022, 9.408], [-2.519, 3.581, 9.404], [-1.261, 4.433, 9.407], [-3.777, 4.433, 9.406], [0.0, 3.583, 9.406], [3.778, 4.432, 9.408], [1.262, 4.431, 9.409], [2.517, 2.979, 10.327], [-1.255, 1.461, 10.33], [-2.515, 2.989, 10.331], [-1.258, 5.023, 10.33], [1.263, 1.457, 10.33], [1.265, 5.026, 10.328], [-0.002, 6.548, 10.344], [0.001, 2.984, 10.34], [-0.036, 6.528, 12.68], [-0.036, 2.968, 12.68], [-2.554, 2.974, 12.792], [2.481, 2.974, 12.792], [-1.291, 1.191, 14.002], [1.216, 4.752, 14.003], [-1.291, 4.752, 14.002], [1.216, 1.191, 14.003], [-0.038, 2.971, 15.338], [-0.038, 6.532, 15.338], [-2.555, 2.972, 15.375], [2.48, 2.972, 15.375], [1.217, 4.752, 16.695], [1.217, 1.191, 16.695], [-1.299, 1.191, 16.698], [-1.299, 4.752, 16.698], [-2.559, 2.972, 18.032], [2.476, 2.972, 18.032], [-0.04, 6.532, 18.022], [-0.04, 2.971, 18.022], [-1.302, 4.752, 19.363], [-1.302, 1.191, 19.363], [1.215, 4.752, 19.365], [1.215, 1.191, 19.365], [-0.044, 6.532, 20.695], [-0.044, 2.972, 20.695], [2.475, 2.971, 20.706], [-2.561, 2.971, 20.706], [1.213, 1.191, 22.03], [1.213, 4.752, 22.03], [-1.306, 4.752, 22.032], [-1.306, 1.191, 22.032]]}, "structure_relaxed_in_r2scan": {"lattice_angstrom": [[5.035, 3.561, 0.0], [-5.035, 3.561, 0.0], [1.218, 1.804, 38.641]], "species": ["Pd", "Pd", "Cu", "Cu", "Cu", "Cu", "Cu", "Cu", "Cu", "Cu", "Pd", "Pd", "H", "H", "H", "H", "H", "H", "H", "H", "C", "C", "C", "C", "C", "C", "C", "C", "C", "C", "C", "C", "C", "C", "C", "C", "C", "C", "C", "C", "C", "C", "C", "C", "C", "C", "C", "C", "C", "C", "C", "C", "C", "C", "C", "C", "C", "C", "C", "C", "C", "C", "C", "C", "C", "C", "C", "C", "C", "C", "C", "C", "C", "C", "C", "C", "C", "C", "C", "C", "C", "C", "C", "C", "C", "C", "C", "C", "C", "C", "C", "C", "C", "C", "C", "C", "C", "C", "C", "C", "C", "C", "C", "C", "C", "C", "C", "C", "C", "C", "C", "C", "C", "C", "C", "C", "C", "C", "C", "C", "C", "C", "C", "C", "C", "C", "C", "C", "C", "C", "C", "C", "C", "C", "C", "C", "C", "C", "C", "C", "C", "C", "C", "C", "C", "C", "C", "C", "H", "H", "H", "H", "H", "H", "H", "H", "Pd", "Pd", "Cu", "Cu", "Cu", "Cu", "Cu", "Cu", "Cu", "Cu", "Pd", "Pd", "Cu", "Cu", "Cu", "Cu", "Cu", "Cu", "Pd", "Pd", "Cu", "Cu", "Cu", "Cu", "Cu", "Cu", "Pd", "Pd", "Cu", "Cu", "Cu", "Cu"], "cartesian_positions_angstrom": [[-1.26, 4.707, -15.291], [-1.26, 1.146, -15.291], [1.257, 4.707, -15.243], [1.257, 1.146, -15.243], [0.012, 2.925, -13.912], [-2.533, 2.925, -13.912], [2.502, 2.925, -13.912], [0.012, 6.486, -13.912], [-1.261, 4.704, -12.724], [-1.261, 1.144, -12.724], [1.257, 1.142, -12.564], [1.257, 4.702, -12.564], [1.259, 1.216, -10.35], [1.264, 4.778, -10.348], [-1.258, 4.78, -10.343], [0.004, 6.802, -10.332], [-1.259, 1.218, -10.344], [0.002, 3.242, -10.332], [2.517, 3.244, -10.332], [-2.516, 3.246, -10.336], [-1.258, 5.366, -9.409], [0.003, 6.214, -9.411], [2.519, 2.655, -9.411], [-1.259, 1.804, -9.411], [-2.514, 2.658, -9.414], [1.26, 1.806, -9.41], [0.0, 2.654, -9.41], [1.264, 5.368, -9.408], [-2.516, 3.566, -8.181], [3.78, 4.449, -8.184], [-3.775, 4.448, -8.186], [0.002, 7.126, -8.181], [-1.258, 4.449, -8.184], [2.52, 3.568, -8.182], [1.259, 4.447, -8.186], [0.0, 3.565, -8.18], [-1.258, 1.782, -6.921], [1.261, 5.343, -6.922], [1.261, 1.781, -6.921], [-1.259, 5.343, -6.921], [-2.516, 2.673, -6.921], [0.001, 6.232, -6.922], [2.518, 2.673, -6.923], [0.002, 2.671, -6.92], [-3.778, 4.451, -5.663], [1.261, 4.451, -5.665], [3.777, 4.452, -5.664], [-1.257, 4.45, -5.664], [2.52, 3.561, -5.665], [0.002, 3.562, -5.663], [-5.036, 3.56, -5.664], [-2.518, 3.563, -5.663], [1.26, 1.783, -4.405], [-1.259, 1.782, -4.405], [1.259, 5.342, -4.406], [-1.258, 5.341, -4.406], [0.001, 2.671, -4.406], [0.0, 6.231, -4.406], [2.52, 2.672, -4.406], [-2.518, 2.671, -4.406], [-2.518, 3.561, -3.147], [1.259, 4.451, -3.147], [0.0, 0.0, -3.147], [-1.259, 4.451, -3.147], [0.0, 3.561, -3.147], [-1.259, 0.89, -3.147], [2.518, 3.561, -3.147], [1.259, 0.89, -3.147], [-1.259, 5.341, -1.888], [-2.518, 2.67, -1.888], [1.259, 1.78, -1.888], [0.0, 6.231, -1.888], [1.259, 5.341, -1.888], [0.0, 2.67, -1.888], [-1.259, 1.78, -1.888], [2.518, 2.67, -1.888], [0.0, 0.0, -0.629], [-1.259, 4.451, -0.629], [2.518, 3.561, -0.629], [1.259, 0.89, -0.629], [-2.518, 3.561, -0.629], [1.259, 4.451, -0.629], [0.0, 3.561, -0.629], [-1.259, 0.89, -0.629], [1.259, 1.78, 0.629], [0.0, 6.231, 0.629], [-1.259, 1.78, 0.629], [2.518, 2.67, 0.629], [-1.259, 5.341, 0.629], [-2.518, 2.67, 0.629], [1.259, 5.341, 0.629], [0.0, 2.67, 0.629], [2.518, 3.561, 1.888], [1.259, 0.89, 1.888], [0.0, 3.561, 1.888], [-1.259, 0.89, 1.888], [0.0, 0.0, 1.888], [-1.259, 4.451, 1.888], [-2.518, 3.561, 1.888], [1.259, 4.451, 1.888], [-1.259, 1.78, 3.147], [2.518, 2.67, 3.147], [1.259, 5.341, 3.147], [0.0, 2.67, 3.147], [1.259, 1.78, 3.147], [0.0, 6.231, 3.147], [-1.259, 5.341, 3.147], [-2.518, 2.67, 3.147], [-2.52, 3.562, 4.406], [2.518, 3.561, 4.406], [0.0, 0.001, 4.406], [-0.001, 3.563, 4.406], [-1.261, 4.452, 4.406], [1.259, 4.452, 4.406], [-3.778, 4.454, 4.408], [3.777, 4.452, 4.406], [1.256, 1.783, 5.666], [0.001, 6.233, 5.667], [-2.518, 2.674, 5.667], [1.26, 5.343, 5.664], [-1.258, 5.342, 5.664], [2.518, 2.671, 5.665], [-1.261, 1.781, 5.665], [-0.003, 2.673, 5.665], [1.257, 0.893, 6.924], [5.034, 3.563, 6.926], [2.516, 3.561, 6.923], [-2.519, 3.564, 6.925], [-1.258, 4.452, 6.922], [-1.261, 0.893, 6.924], [0.002, 3.563, 6.924], [1.26, 4.456, 6.924], [-1.261, 5.344, 8.183], [1.257, 1.786, 8.184], [2.517, 2.668, 8.188], [-0.002, 6.228, 8.19], [-0.002, 2.668, 8.189], [-1.261, 1.784, 8.185], [1.258, 5.346, 8.186], [-2.519, 2.668, 8.188], [2.516, 3.585, 9.415], [-0.001, 0.026, 9.413], [-2.519, 3.586, 9.413], [-1.259, 4.434, 9.415], [-3.778, 4.437, 9.416], [0.001, 3.587, 9.413], [3.774, 4.435, 9.416], [1.259, 4.438, 9.419], [2.516, 3.0, 10.349], [-1.26, 1.462, 10.338], [-2.519, 3.0, 10.347], [-1.257, 5.022, 10.337], [1.257, 1.465, 10.337], [1.258, 5.026, 10.341], [-0.001, 6.559, 10.354], [0.002, 3.0, 10.354], [-0.039, 6.501, 12.583], [-0.039, 2.94, 12.582], [-2.556, 2.943, 12.742], [2.479, 2.943, 12.742], [-1.284, 1.164, 13.931], [1.206, 4.725, 13.931], [-1.284, 4.725, 13.931], [1.206, 1.164, 13.931], [-0.04, 2.946, 15.263], [-0.04, 6.507, 15.263], [-2.558, 2.947, 15.311], [2.478, 2.947, 15.311], [1.222, 4.728, 16.662], [1.222, 1.167, 16.662], [-1.302, 1.167, 16.662], [-1.302, 4.728, 16.662], [-2.559, 2.949, 17.99], [2.477, 2.949, 17.99], [-0.041, 6.509, 17.98], [-0.041, 2.948, 17.98], [-1.3, 4.73, 19.332], [-1.3, 1.169, 19.332], [1.218, 4.73, 19.332], [1.218, 1.169, 19.332], [-0.042, 6.51, 20.673], [-0.042, 2.95, 20.673], [2.475, 2.95, 20.683], [-2.56, 2.95, 20.683], [1.214, 1.17, 22.001], [1.214, 4.73, 22.001], [-1.298, 4.73, 22.0], [-1.298, 1.17, 22.0]]}}], "notes_on_the_results": {"notes": ["at hole barriers under 0.59 eV the Fermi level is inside r²SCAN's own valence band, whose holes may hold the barrier up", "the search could add or remove atoms at the chemical potentials given, as if from a reservoir, and the interface energy includes what that gained; had the two crystals been their only source, with pure elements left over, the same cells would give 0.68 J/m², or less if those elements reacted in turn"]}, "run_times": ["structure search with the learned potential PET-MAD, 4 runs (188 to 282 atoms): 1,484 to 3,083 s each on 16 vCPUs (AMD EPYC).", "r²SCAN relaxation in our DFT code, 3 runs (188 to 272 atoms): 139 to 810 s each on 16 vCPUs (AMD EPYC).", "r²SCAN single point in our DFT code, 3 runs (188 to 272 atoms): 1,086 to 2,284 s each on 16 vCPUs (AMD EPYC, Intel Xeon)."]}